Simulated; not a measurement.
{"material": "amorphous Si₄₁N₃₀B₂₉ at 2.800 g/cm³", "nominal_atomic_percent": {"B": 29.0, "N": 30.0, "Si": 41.0}, "how_its_cells_were_made": "Learned potentials (NEPs) cooled 6 melts of about 100 atoms (starting temperature 3200 to 3600 K) at 6.9 to 31 K/ps, at the stated density. Of several coolings of each, the amorphous one of lowest energy was annealed by the learned potential PET-MAD. The amorphous ones were 6 from NEP89. VASP, in r²SCAN+rVV10 without spin, then relaxed each glass's atoms at 0 K. Springs hindered gas molecules from forming while it was hot. The density is an input. So fast a quench leaves far more dangling bonds than a real film has, and the composition may really crystallise or unmix.", "cell": "Number 5 of 6. One cell's values scatter about the glass's.", "atoms_in_the_cell": {"B": 29, "N": 29, "Si": 40}, "structure": {"method": "A learned potential's quench, last relaxed in r²SCAN+rVV10 by our DFT code.", "cubic_cell_side_angstrom": 10.301, "positions_angstrom": {"B": [[8.99, 9.99, 9.48], [8.76, 9.66, 5.45], [5.85, 2.6, 9.42], [0.06, 6.22, 10.21], [4.21, 3.12, 9.27], [10.24, 9.97, 3.47], [2.63, 2.44, 6.67], [9.84, 1.46, 5.13], [3.01, 9.59, 4.93], [1.92, 4.51, 0.18], [4.04, 3.52, 6.61], [4.02, 4.43, 8.14], [9.7, 3.36, 7.03], [2.64, 3.93, 9.06], [1.75, 6.06, 4.23], [9.88, 5.31, 5.46], [8.7, 6.51, 1.62], [9.73, 5.92, 7.97], [2.5, 4.06, 7.34], [4.27, 1.81, 6.97], [5.75, 0.93, 6.85], [1.48, 7.15, 8.17], [2.27, 9.41, 7.46], [1.39, 5.17, 6.66], [7.43, 8.89, 6.02], [2.75, 2.24, 9.54], [2.22, 2.53, 0.74], [5.18, 3.06, 7.84], [1.65, 2.67, 8.15]], "N": [[0.57, 5.01, 0.54], [8.96, 0.7, 5.9], [2.92, 9.08, 3.55], [10.18, 2.83, 5.52], [1.35, 1.66, 1.44], [8.19, 3.06, 7.07], [0.53, 9.44, 2.23], [0.94, 6.97, 3.46], [8.85, 3.0, 0.16], [0.42, 6.49, 8.85], [0.17, 2.64, 8.11], [3.11, 6.47, 4.59], [8.37, 5.13, 1.68], [9.29, 7.01, 0.39], [2.34, 7.61, 1.03], [10.06, 3.48, 2.83], [1.78, 6.56, 6.94], [10.08, 4.9, 6.97], [2.2, 2.61, 3.81], [9.62, 9.13, 4.41], [1.14, 5.01, 5.07], [8.51, 7.31, 2.78], [8.19, 0.82, 8.65], [2.3, 9.01, 6.05], [10.18, 0.44, 9.88], [0.02, 1.02, 3.85], [8.4, 6.63, 8.1], [9.43, 6.7, 5.45], [2.06, 8.45, 8.53]], "Si": [[1.6, 3.24, 5.26], [4.92, 7.39, 7.09], [9.16, 3.84, 4.31], [4.51, 8.95, 2.79], [4.57, 0.52, 5.26], [1.72, 8.22, 2.56], [6.93, 0.93, 2.89], [6.19, 5.85, 5.83], [4.98, 3.73, 4.8], [0.83, 2.18, 2.93], [6.09, 9.34, 7.39], [9.51, 1.9, 9.29], [3.85, 2.08, 3.71], [2.94, 7.37, 6.04], [4.53, 9.82, 0.29], [6.24, 8.48, 9.7], [7.0, 5.63, 8.86], [7.76, 1.36, 6.97], [2.85, 0.93, 8.05], [5.39, 6.69, 2.08], [5.04, 3.32, 0.89], [6.77, 4.05, 7.21], [8.0, 7.09, 6.29], [4.67, 6.14, 8.96], [3.13, 4.31, 1.92], [6.45, 0.67, 9.44], [7.02, 3.1, 3.85], [9.64, 4.07, 1.3], [7.32, 3.76, 10.12], [9.67, 7.49, 4.0], [3.49, 6.29, 0.71], [4.85, 1.23, 1.85], [7.12, 8.27, 2.49], [6.73, 4.67, 2.12], [6.38, 9.43, 4.36], [2.45, 8.94, 10.18], [0.96, 0.09, 0.83], [4.63, 5.86, 4.06], [8.56, 8.0, 9.44], [7.67, 9.99, 0.97]]}}, "density": {"method": "It's an input.", "g_per_cm3": 2.8}, "pressure": {"method": "The static pressure at that density, in r²SCAN+rVV10 by our DFT code.", "known_error": "It was within 1.5 GPa of VASP's in 19 films. It depends on the quench, and isn't a prediction of a deposited film's stress.", "gpa": 7.8}, "thermal_conductivity": {"method": "Calculated by the harmonic theory of Allen and Feldman, in r²SCAN+rVV10 without spin, by our plane-wave PAW DFT code. That relaxed the cell's atoms again at its volume, to 0.003 eV/Å, and found its force constants by perturbation theory, at 500 eV and the k-point (¼, ¼, ¼). They were interpolated to 4×4×4 wavevectors. The long-ranged forces of the Born charges are left out in this cell, where the filled and empty levels at that k-point, which may be a defect's, lie within 0.5 eV, and the levels there are smeared by 0.05 eV. A mode's diffusivity sums its couplings to the others by the heat flux, and we gave that sum's delta function a Gaussian's standard deviation of 1.7 meV, which is four spacings of the lower half of the modes. The modes have Bose–Einstein statistics, and the structure is frozen at every temperature. Anharmonicity, the long free paths of sound waves, any electrons' heat and a film's interfaces are left out.", "known_error": "It failed its check, and can read far too low. For 17 films of silicon nitride, silicon and carbon at room temperature, it gave a median 0.7 of the measured value, and 0.4 to 1.0 for eight in ten. It told them apart no better than one constant does. Hydrogenated silicon came out at a third of the measured value, and a bulk diamond-like carbon at under a tenth. Three carbon films read 0.8 to 1.5 at room temperature, and 0.4 to 0.9 at 100 K.", "at_300_k_w_per_m_k": 0.969, "along_x_y_and_z_at_300_k_w_per_m_k": [0.908, 0.99, 1.01], "by_temperature_w_per_m_k": {"100 K": 0.42, "150 K": 0.636, "200 K": 0.789, "250 K": 0.895, "300 K": 0.969, "400 K": 1.06, "500 K": 1.12, "600 K": 1.15}}, "run_times": ["r²SCAN+rVV10 relaxation, perturbation theory and Allen–Feldman sums in our DFT code (98 atoms): 393 s on 16 vCPUs (AMD EPYC)."]}